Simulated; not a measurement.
{"formula": "HgGeF3", "space_group": "P-1", "property": "relaxed structure and formation energy", "method": {"name": "r²SCAN+rVV10", "program": "dft", "known_error": "On crystals of molecules or chains in our tests, it missed measured formation enthalpies by 0.07 eV per atom and volumes by 3% on average; but in 131 F-rich crystals, r²SCAN+rVV10, mostly without a U, made every volume smaller than the measured one, by 6% on average. Its competing phases and elements may have used any of our builds. Put on one zero, their energies agreed within 0.13 meV per atom in nine of ten, but about one magnetic run in fifty ended in another state."}, "notes": ["The values with spin–orbit coupling rest on a further run, with no atom moved. All the others leave it out.", "The hull is built from a list of measured and predicted phases of these elements, in the same method. Most of those were relaxed by a learned potential and then loosely by DFT, which in a few left the potential's cell as it was.", "A label such as Hg1 counts that element's sites, in the structure's order.", "Our list of phases has no other structure of this formula, so none was compared.", "The gap of a halide in r²SCAN+rVV10 is typically 25 to 35% too narrow, by our tests.", "With spin–orbit coupling a gap in r²SCAN+rVV10 is usually too narrow, so it needn't be nearer the real one than the gap without."], "caution": "Some of these results are doubtful; see the notes after them.", "structure": {"cell": {"a": 6.062, "b": 6.607, "c": 5.801, "alpha": 75.94, "beta": 59.71, "gamma": 68.51}, "sites": [["Hg", "1a", 0, 0, 0], ["Hg", "1b", 0, 0, 0.5], ["Ge", "2i", 0.2578, 0.2711, 0.2649], ["F", "2i", 0.0882, 0.5453, 0.2332], ["F", "2i", 0.4775, 0.2325, -0.074], ["F", "2i", 0.5297, 0.7184, 0.6237]], "relaxed_in": "r²SCAN+rVV10", "before_relaxation": {"source": "a calculated one from the Alexandria database", "space_group": "P-1", "cell": {"a": 5.892, "b": 6.388, "c": 6.537, "alpha": 76.96, "beta": 76.15, "gamma": 76.89}, "sites": [["Hg", "1a", 0, 0, 0], ["Hg", "1b", 0, 0, 0.5], ["Ge", "2i", 0.2773, 0.2704, 0.33], ["F", "2i", 0.1569, 0.552, 0.3014], ["F", "2i", 0.4266, 0.2492, 0.0669], ["F", "2i", 0.4827, 0.7519, 0.5425]]}}, "values": {"formation_energy_eV_per_atom": -1.929, "energy_above_hull_meV_per_atom": 58, "cohesive_energy_eV_per_atom": 3.42, "band_gap_eV": 1.17, "gap_is_direct": false, "least_direct_gap_eV": 1.29, "density_g_per_cm3": 5.89, "volume_Å3_per_atom": 18.62, "magnetic_order": "none", "formation_energy_with_spin_orbit_eV_per_atom": -1.926, "band_gap_with_spin_orbit_eV": 1.0, "least_direct_gap_with_spin_orbit_eV": 1.12, "dimensions_of_bonding": 1, "is_polar": false, "nearest_neighbours_Å": {"Ge–F": 1.74, "Hg–Ge": 2.49, "Hg–Hg": 2.9}, "neighbours": {"Hg1": "2 Hg at 2.90 Å (180° apart)", "Hg2": "2 Ge at 2.49 Å (180° apart) and 2 Hg at 2.90 Å", "Ge": "3 F (2 at 1.74 and 1 at 1.75 Å) and 1 Hg at 2.49 Å [GeF₃, with angles of 98, 101 and 103°]", "F1": "1 Ge at 1.74 Å", "F2": "1 Ge at 1.75 Å", "F3": "1 Ge at 1.74 Å"}, "shortest_distances_of_other_pairs_Å": {"Ge–Ge": 3.85}, "lowest_mixture_of_other_formulas": [{"formula": "Ge3F8", "space_group": "P2_1/c", "share_of_atoms": 0.66, "formation_energy_eV_per_atom": -2.425, "structure_is_from": "the Materials Project"}, {"formula": "Hg3GeF6", "space_group": "R-3", "share_of_atoms": 0.2, "formation_energy_eV_per_atom": -1.938, "structure_is_from": "our own calculations"}, {"formula": "Hg", "share_of_atoms": 0.14}], "energy_above_that_mixture_meV_per_atom": 58}, "notes_on_the_results": {"notes": ["DFT reaches this structure both by itself and after a learned potential has taken the relaxation's first steps. No distortion of lower symmetry was looked for, except any that an order of spins or orbitals brings, so the crystal may be unstable against one.", "The crystal's relaxation moved far from the starting structure.", "The strongest bonds, judged by their lengths, form chains, and the shortest contact between those is F–F at 2.70 Å.", "The formation energy is relative to solid Hg, diamond Ge and F₂ molecules.", "No moments survive from a start with parallel spins.", "The band gap is indirect, from Γ to the zone-boundary point k = (0.5, 0, 0). The least direct gap lies at the zone-boundary point k = (0.5, 0, 0). Here k is in the reciprocal axes of the conventional cell."]}, "run_times": {"relaxation_and_ground_state": ["The learned potential PET-MAD, first guess at the structure, which DFT may not use (10 atoms): 12 s on 4 vCPUs (Intel Xeon).", "r²SCAN+rVV10 single point, 2 runs (10 atoms, 48 k-points): 16 s and 36 s (spin-polarised) on 4 vCPUs (Intel Xeon).", "r²SCAN+rVV10 single point (10 atoms, 45 k-points, spin-polarised): 5 s on 16 vCPUs (Intel Xeon).", "r²SCAN+rVV10 relaxation, 7 runs (10 atoms): from 8 s (36 k-points, 8 steps) to 25 s (48 k-points, 19 steps) on 16 vCPUs, summing to 99 s.", "r²SCAN+rVV10 single point with band energies (10 atoms, 60 k-points, bands at 196 k-points): 9 s on 16 vCPUs (Intel Xeon).", "r²SCAN+rVV10 single point with band energies (10 atoms, 60 k-points, bands at 30 k-points): 12 s on 4 vCPUs (Intel Xeon).", "r²SCAN+rVV10+SOC single point with band energies, 2 runs (10 atoms, 48 k-points): 13 s (bands at 14 k-points) and 18 s (with a search for the band edges over many further k-points) on 16 vCPUs (Intel Xeon).", "Together these used 43 vCPU-minutes."]}}